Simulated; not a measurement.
{"formula": "La5Ir2Sn2", "space_group": "Cmce", "property": "relaxed structure and formation energy", "method": {"name": "r²SCAN", "program": "dft", "known_error": "On alloys and other crystals with few anions or none in our tests, it missed measured formation enthalpies by 0.05 eV per atom and volumes by 1.5% on average. Its competing phases and elements may have used any of our builds. Put on one zero, their energies agreed within 0.13 meV per atom in nine of ten, but about one magnetic run in fifty ended in another state."}, "notes": ["A learned potential took the relaxation's first steps, and DFT finished it. No distortion of lower symmetry was looked for, except any that an order of spins or orbitals brings, so the crystal may be unstable against one.", "The values with spin–orbit coupling rest on a further run, with no atom moved. All the others leave it out.", "The hull is built from a list of measured and predicted phases of these elements, in the same method. Most of those were relaxed by a learned potential and then loosely by DFT, which in a few left the potential's cell as it was.", "In our tests the cohesive energies of 22 transition metals missed by 0.4 eV per atom on average, and a compound carries its elements' errors in proportion.", "The states at the Fermi level are averaged over about 0.1 eV.", "A label such as La1 counts that element's sites, in the structure's order.", "The formation energy is relative to double hcp La, fcc Ir and grey Sn.", "Our list of phases has no other structure of this formula, so none was compared.", "r²SCAN puts grey tin, the reference for Sn, about 0.1 eV per atom too far below white tin, the metal (against the real difference in Mehl et al., arXiv:2010.07168). So a metal's formation energy can be about 0.1 eV too high for each Sn atom, as our fit to measured intermetallics also finds, with a wide scatter. That changes its energy above the hull only where elemental Sn is a competing phase."], "structure": {"cell": {"a": 16.199, "b": 8.888, "c": 7.447}, "sites": [["La", "4a", 0, 0, 0], ["La", "16g", 0.1201, 0.1795, 0.3539], ["Ir", "8f", 0, 0.1206, 0.6381], ["Sn", "8d", 0.2116, 0, 0]], "relaxed_in": "r²SCAN", "before_relaxation": {"source": "a calculated one from the Alexandria database", "space_group": "Cmce", "cell": {"a": 16.213, "b": 8.729, "c": 7.551}, "sites": [["La", "4a", 0, 0, 0], ["La", "16g", 0.1203, 0.1789, 0.3473], ["Ir", "8f", 0, 0.1232, 0.6368], ["Sn", "8d", 0.2131, 0, 0]]}}, "values": {"formation_energy_eV_per_atom": -0.758, "energy_above_hull_meV_per_atom": 107, "cohesive_energy_eV_per_atom": 5.25, "band_gap_eV": 0.0, "states_at_fermi_level_per_eV_per_atom": 0.76, "unenhanced_sommerfeld_coefficient_mJ_per_K2_per_mol_of_atoms": 1.79, "density_g_per_cm3": 8.15, "volume_Å3_per_atom": 29.78, "magnetic_order": "none", "formation_energy_with_spin_orbit_eV_per_atom": -0.748, "band_gap_with_spin_orbit_eV": 0.0, "states_at_fermi_level_with_spin_orbit_per_eV_per_atom": 0.77, "dimensions_of_bonding": 3, "is_polar": false, "nearest_neighbours_Å": {"La–Ir": 2.9, "La–Sn": 3.34}, "neighbours": {"La1": "4 Ir (2 at 2.90 and 2 at 3.53 Å, the nearest two 180° apart), 2 Sn at 3.43 Å and 8 La (4 at 3.62 and 4 at 3.64 Å)", "La2": "3 Ir (1 at 2.92, 1 at 3.09 and 1 at 3.30 Å), 3 Sn (1 at 3.34, 1 at 3.39 and 1 at 3.42 Å) and 6 La at 3.62 to 3.93 Å", "Ir": "8 La at 2.90 to 3.53 Å and 1 Ir at 2.97 Å", "Sn": "7 La at 3.34 to 3.43 Å"}, "shortest_distances_of_other_pairs_Å": {"Sn–Sn": 3.93}, "lowest_mixture_of_other_formulas": [{"formula": "La4Sn3", "space_group": "I-43d", "share_of_atoms": 0.389, "formation_energy_eV_per_atom": -0.931, "structure_is_by_analogy": true}, {"formula": "LaIr", "space_group": "P6_3/mmc", "share_of_atoms": 0.333, "formation_energy_eV_per_atom": -0.8, "structure_is_from": "Alexandria"}, {"formula": "La3IrSn", "space_group": "Pnma", "share_of_atoms": 0.278, "formation_energy_eV_per_atom": -0.85, "structure_is_by_analogy": true}], "energy_above_that_mixture_meV_per_atom": 107}, "notes_on_the_results": {"notes": ["No lower state came from starting with parallel or opposed spins."]}, "run_times": {"relaxation_and_ground_state": ["The learned potential PET-MAD, first guess at the structure, which DFT may not use (18 atoms): 11 s on 4 vCPUs (AMD EPYC).", "r²SCAN single point, 2 runs (18 atoms): 40 s (72 k-points, light settings) and 44 s (16 k-points, spin-polarised) on 4 vCPUs (Intel Xeon).", "r²SCAN single point, 18 runs: from 15 s (18 atoms, 160 k-points) to 63 s (18 atoms, 72 k-points, spin-polarised, light settings) on 16 vCPUs, summing to 9.4 min.", "r²SCAN relaxation (18 atoms, 90 k-points, 8 steps): 57 s on 16 vCPUs (Intel Xeon).", "r²SCAN single point with band energies (18 atoms, 90 k-points, bands at 96 k-points): 26 s on 16 vCPUs (AMD EPYC).", "r²SCAN single point with density of states (18 atoms, 32 k-points, 256-point k-mesh for the density of states): 20 s on 16 vCPUs (Intel Xeon).", "r²SCAN+SOC single point with density of states (18 atoms, 32 k-points, 256-point k-mesh for the density of states): 72 s on 16 vCPUs (Intel Xeon).", "Together these used 3.4 vCPU-hours."]}}